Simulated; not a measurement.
{"formula": "Na2AmO3", "space_group": "C2/c", "property": "relaxed structure and formation energy", "method": {"name": "r²SCAN", "program": "dft", "known_error": "On compounds of Pa to Cm in our tests, with or without rVV10, it missed over 50 measured formation enthalpies by 0.07 to 0.08 eV per atom and 147 volumes by 2.2% on average."}, "notes": ["DFT took every step of the relaxation. No distortion of lower symmetry was looked for, except any that an order of spins or orbitals brings, so the crystal may be unstable against one.", "The values with spin–orbit coupling rest on a further run, with no atom moved and the spins started along c. All the others leave it out. With Pa to Cm we haven't tested the coupling's effect on the formation energy against measurement, and it can differ much between functionals and between programs.", "The hull is built from a list of measured and predicted phases of these elements, in the same method. Most of those were relaxed by a learned potential and then loosely by DFT, which in a few left the potential's cell as it was.", "In our tests the cohesive energies of Th to Cm missed by up to 1 eV per atom.", "The density takes Am's mass number as 243.", "A label such as Na1 counts that element's sites, in the structure's order.", "The formation energy is relative to bcc Na, distorted double hcp Am (antiferromagnetic in r²SCAN, unlike the real metal) and O₂ molecules.", "Nearly all the compounds of Am from which the hull is built are copies of like elements' compounds, so a missing competing phase is likelier than usual.", "A partly filled 5f shell has several states in r²SCAN, and a calculation can end in one that is up to 0.1 eV per atom above the lowest, with another gap and another ranking of the magnetic orders. In our tests against measurement, r²SCAN bound trivalent americium too weakly, by about 0.8 eV for each Am atom, and tetravalent by 0.4. So it can make americium divalent where it really isn't.", "The moments on americium are the spins alone, without the orbital moment, which opposes the spin and is usually as large or larger. The real moments on americium, and their order, may be quite different, or they may vanish.", "Americium has no stable isotope, so this crystal is radioactive.", "r²SCAN can choose the wrong magnetic order, or give one to a crystal that really has none."], "caution": "Some of these results are doubtful; see the notes after them.", "structure": {"cell": {"a": 5.937, "b": 10.288, "c": 11.044, "beta": 100.1}, "sites": [["Na", "4c", 0.25, 0.25, 0], ["Na", "4e", 0, 0.5851, 0.25], ["Na", "8f", 0.235, 0.4221, 0.5002], ["Am", "4e", 0, 0.2539, 0.25], ["Am", "4e", 0, 0.9199, 0.25], ["O", "8f", 0.1018, 0.0807, 0.1429], ["O", "8f", 0.1352, 0.404, 0.1372], ["O", "8f", 0.1477, 0.2328, 0.6434]], "relaxed_in": "r²SCAN", "before_relaxation": {"source": "a guess, made by putting other elements into another crystal's structure, with its cell estimated from like compounds, by learned potentials and a fit to DFT's volumes", "left_out_as_compressed": true, "compared_with": "the relaxed cell, which is over 3% larger"}}, "values": {"formation_energy_eV_per_atom": -2.386, "energy_above_hull_meV_per_atom": 0, "cohesive_energy_eV_per_atom": 4.55, "band_gap_eV": 0.49, "gap_is_direct": true, "least_direct_gap_eV": 0.49, "density_g_per_cm3": 6.74, "volume_Å3_per_atom": 13.84, "magnetic_order": "ferromagnetic", "kind_of_order_is_decided_in_this_method": false, "net_moment_μB_per_formula_unit": 5.0, "formation_energy_with_spin_orbit_eV_per_atom": -2.453, "band_gap_with_spin_orbit_eV": 0.4, "dimensions_of_bonding": 3, "is_polar": false, "nearest_neighbours_Å": {"Am–O": 2.18, "Na–O": 2.37}, "neighbours": {"Na1": "6 O (2 at 2.37 and 4 at 2.61 Å) [NaO₆ octahedron, angles 84 to 96°]", "Na2": "6 O at 2.45 Å [NaO₆ octahedron, angles 81 to 100°]", "Na3": "6 O at 2.43 to 2.62 Å [NaO₆ octahedron, angles 80 to 99°]", "Am1 and Am2": "6 O at 2.18 to 2.31 Å [AmO₆ octahedron, angles 77 to 96°]", "O1, O2 and O3": "2 Am at 2.18 to 2.31 Å and 4 Na at 2.37 to 2.62 Å"}, "shortest_distances_of_other_pairs_Å": {"Na–Na": 3.22, "Na–Am": 3.35, "Am–Am": 3.42}, "lowest_mixture_of_other_formulas": [{"formula": "Na5Am3O8", "space_group": "R-3m", "share_of_atoms": 0.667, "formation_energy_eV_per_atom": -2.424, "structure_is_by_analogy": true}, {"formula": "Na3AmO4", "space_group": "Fmmm", "share_of_atoms": 0.333, "formation_energy_eV_per_atom": -2.19, "structure_is_by_analogy": true}], "energy_above_that_mixture_meV_per_atom": -40}, "notes_on_the_results": {"notes": ["Through their 6 O, Na1 and Na3 each share edges with 8 Na and 4 Am, and corners with 2 Na (Na–O–Na 168 to 171°) and 4 Am. Through its 6 O, Na2 shares edges with 6 Na and 6 Am, and corners with 6 Na (Na–O–Na 168 to 171°). Through its 6 O, each Am shares edges with 9 Na and 3 Am, and corners with 6 Na.", "Another structure of this formula, one built by analogy with a form of Rb₂CeO₃, in space group C2/m, lies 7 meV per atom above the crystal.", "The relaxed crystal is itself among the listed phases, one built by analogy with a form of Na₂CeO₃.", "The magnetic order is undecided, since the lowest states are too close to rank with confidence.", "The band gap is direct, at the zone-boundary point k = (0.5, 0.5, −0.5). Both edges of the gap belong to the majority spin. The valence bands are as high at a point near k = (0.56, 0.19, 0.07), to within 0.01 eV. r²SCAN puts the filled 5f levels of americium too high and the empty ones too low, so the real gap may be much wider than r²SCAN's, as it was by 1.5 to 2 eV in our tests of three dioxides. Here k is in the reciprocal axes of the conventional cell.", "Spin–orbit coupling changes the gap by at most a third, and on average narrows the direct gaps by under a third of the least one, so the bands are taken not to be inverted by it."]}, "run_times": {"relaxation_and_ground_state": ["r²SCAN single point (24 atoms, 32 k-points, spin-polarised): 2.1 min on 4 vCPUs (Intel Xeon).", "r²SCAN single point, 31 runs (spin-polarised): from 15 s (24 atoms, 60 k-points, light settings) to 2.3 min (48 atoms, 40 k-points, light settings) on 16 vCPUs, summing to 33 min.", "r²SCAN relaxation (24 atoms, 60 k-points, spin-polarised, 9 steps): 2.4 min on 16 vCPUs (Intel Xeon).", "r²SCAN single point with band energies, 3 runs (24 atoms, spin-polarised): from 43 s (40 k-points, bands at 17 k-points) to 2.6 min (160 k-points, bands at 153 k-points) on 16 vCPUs, summing to 4.5 min.", "r²SCAN+SOC single point with band energies, 2 runs (24 atoms, 40 k-points): 5.7 min (bands at 17 k-points) and 9.4 min (with a search for the band edges over many further k-points) on 16 vCPUs.", "Together these used 15 vCPU-hours."]}}